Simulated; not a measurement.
{"material": "amorphous La₀.₈P₀.₂O₁.₇ on 4H-SiC", "family": "amorphous insulators on GaN and silicon carbide", "design": {"channel": "4H-SiC", "host": "La", "guest": "P", "share": 0.2, "nitrogen": 0}, "what": "one periodic stack of amorphous La₀.₈P₀.₂O₁.₇ and 4H-SiC(0001), with two interfaces", "formula": "La27C120H24O70P7Si120", "method": "Quenched from the melt with the learned potential PET-MAD, and partly relaxed in r²SCAN with the channel's inner planes held. The barriers use this stack's line-up, HSE06 edges for the channel, and dielectric-dependent PBE0 edges for the vibrating glass. The channel is two mirrored halves, whose backs are capped with hydrogen and face each other across a gap.", "check_against_measurements": {"summary": "Barriers for holes were compared with 18 photoemission values from three groups, mostly of simple oxides on GaN. A change of insulator within one group's values was 0.63 eV off, against 1.03 eV for predicting no change, but among the metal oxides alone it was hardly better than predicting no change. Barriers for electrons failed the same check (1.6 eV off, no better than no change), and oxynitrides, the interface's own dipole and the other properties are unchecked.", "properties": {"barrier for holes": {"bar": "missed, with an error in a change of 0.63 eV, where 0.5 was allowed and predicting no change gives 1.03", "least_change_taken_as_resolved": "0.65 eV"}}, "failed": {"barrier for electrons": "an error in a change of 1.63 eV, against a bar of 0.50 and 1.60 for predicting no change"}}, "known_limit": "Against 12 measured cases on GaN and SiC, ten of this method's conduction edges were within about 0.8 eV, as often high as low. MgO's was about 3 eV too low, and that of an oxide of Al and Ti 1.5 eV too high. So a change in the barrier for electrons between insulators was no better than predicting none.", "caveats": ["By our own rule, a cell is partly crystallised if its cations' strongest Bragg peak is over half a perfect crystal's. Glassy ones have 0.15 to 0.4 of it, and some lie between.", "The hybrid's gaps of these glasses can miss those of real films by about 2 eV either way. Silica's is 9.9 eV against a measured 8.9 (Afanas'ev and Stesmans, 2000), and MgO's barriers on GaN are 2.3 eV for holes and 0.1 for electrons, against a measured 1.2 and 2.8 (Supardan and colleagues, 2019)."], "quench_ps": 13.8, "partly_crystallised": false, "strongest_bragg_peak_of_the_cations": 0.268, "barriers_ev": {"electrons": 0.957, "holes": 1.779}, "r2scan_gap_at_one_k_point_ev": 1.921, "largest_force_left_ev_angstrom": 0.06, "structure_from_learned_potential": {"lattice_angstrom": [[9.228, 5.328, 0.0], [-9.228, 5.328, 0.0], [0.0, 0.0, 46.748]], "sites_fractional": [["Si", 0.001, 0.4969, 0.5894], ["Si", 0.161, 0.8325, 0.5874], ["Si", 0.9985, 0.0025, 0.5864], ["Si", 0.1682, 0.333, 0.5863], ["Si", 0.3322, 0.6702, 0.5878], ["Si", 0.336, 0.167, 0.5861], ["Si", 0.4993, 0.5072, 0.5831], ["Si", 0.6668, 0.8373, 0.5829], ["Si", 0.5024, 0.0013, 0.5853], ["Si", 0.6628, 0.3348, 0.5856], ["Si", 0.8303, 0.6691, 0.5841], ["Si", 0.8333, 0.1693, 0.5863], ["C", 0.1641, 0.6665, 0.5743], ["C", 0.3316, 0.999, 0.5732], ["C", 0.169, 0.1663, 0.5732], ["C", 0.3321, 0.5038, 0.5726], ["C", 0.4984, 0.8329, 0.5722], ["C", 0.4985, 0.337, 0.5728], ["C", 0.6668, 0.6696, 0.5705], ["C", 0.8331, 0.0031, 0.5722], ["C", 0.6667, 0.1713, 0.5724], ["C", 0.8333, 0.5009, 0.5747], ["C", 0.9971, 0.834, 0.5728], ["C", 0.0014, 0.3342, 0.5731], ["Si", 0.1661, 0.6662, 0.5333], ["Si", 0.3324, 0.9994, 0.5326], ["Si", 0.1671, 0.1664, 0.5325], ["Si", 0.3326, 0.501, 0.5322], ["Si", 0.499, 0.8328, 0.532], ["Si", 0.4993, 0.3334, 0.5319], ["Si", 0.6669, 0.6673, 0.5309], ["Si", 0.8336, 0.001, 0.532], ["Si", 0.6669, 0.1678, 0.5322], ["Si", 0.834, 0.4998, 0.5328], ["Si", 0.9997, 0.8334, 0.5323], ["Si", 0.0005, 0.3339, 0.5328], ["C", 0.1667, 0.5, 0.519], ["C", 0.3333, 0.8333, 0.519], ["C", 0.1667, 1.0, 0.519], ["C", 0.3333, 0.3333, 0.519], ["C", 0.5, 0.6667, 0.519], ["C", 0.5, 0.1667, 0.519], ["C", 0.6667, 0.5, 0.519], ["C", 0.8333, 0.8333, 0.519], ["C", 0.6667, 1.0, 0.519], ["C", 0.8333, 0.3333, 0.519], ["C", 0.0, 0.6667, 0.519], ["C", 0.0, 0.1667, 0.519], ["Si", 0.1667, 0.5, 0.4785], ["Si", 0.3333, 0.8333, 0.4785], ["Si", 0.1667, 1.0, 0.4785], ["Si", 0.3333, 0.3333, 0.4785], ["Si", 0.5, 0.6667, 0.4785], ["Si", 0.5, 0.1667, 0.4785], ["Si", 0.6667, 0.5, 0.4785], ["Si", 0.8333, 0.8333, 0.4785], ["Si", 0.6667, 1.0, 0.4785], ["Si", 0.8333, 0.3333, 0.4785], ["Si", 0.0, 0.6667, 0.4785], ["Si", 0.0, 0.1667, 0.4785], ["C", 0.1667, 0.6667, 0.465], ["C", 0.3333, 0.0, 0.465], ["C", 0.1667, 0.1667, 0.465], ["C", 0.3333, 0.5, 0.465], ["C", 0.5, 0.8333, 0.465], ["C", 0.5, 0.3333, 0.465], ["C", 0.6667, 0.6667, 0.465], ["C", 0.8333, 0.0, 0.465], ["C", 0.6667, 0.1667, 0.465], ["C", 0.8333, 0.5, 0.465], ["C", 0.0, 0.8333, 0.465], ["C", 0.0, 0.3333, 0.465], ["Si", 0.1667, 0.6667, 0.4246], ["Si", 0.3333, 0.0, 0.4246], ["Si", 0.1667, 0.1667, 0.4246], ["Si", 0.3333, 0.5, 0.4246], ["Si", 0.5, 0.8333, 0.4246], ["Si", 0.5, 0.3333, 0.4246], ["Si", 0.6667, 0.6667, 0.4246], ["Si", 0.8333, 0.0, 0.4246], ["Si", 0.6667, 0.1667, 0.4246], ["Si", 0.8333, 0.5, 0.4246], ["Si", 0.0, 0.8333, 0.4246], ["Si", 0.0, 0.3333, 0.4246], ["C", 1.0, 0.5, 0.4113], ["C", 0.1667, 0.8333, 0.4113], ["C", 0.0, 0.0, 0.4113], ["C", 0.1667, 0.3333, 0.4113], ["C", 0.3333, 0.6667, 0.4113], ["C", 0.3333, 0.1667, 0.4113], ["C", 0.5, 0.5, 0.4113], ["C", 0.6667, 0.8333, 0.4113], ["C", 0.5, 1.0, 0.4113], ["C", 0.6667, 0.3333, 0.4113], ["C", 0.8333, 0.6667, 0.4113], ["C", 0.8333, 0.1667, 0.4113], ["Si", 1.0, 0.5, 0.3708], ["Si", 0.1667, 0.8333, 0.3708], ["Si", 0.0, 0.0, 0.3708], ["Si", 0.1667, 0.3333, 0.3708], ["Si", 0.3333, 0.6667, 0.3708], ["Si", 0.3333, 0.1667, 0.3708], ["Si", 0.5, 0.5, 0.3708], ["Si", 0.6667, 0.8333, 0.3708], ["Si", 0.5, 1.0, 0.3708], ["Si", 0.6667, 0.3333, 0.3708], ["Si", 0.8333, 0.6667, 0.3708], ["Si", 0.8333, 0.1667, 0.3708], ["C", 0.1667, 0.6667, 0.3573], ["C", 0.3333, 0.0, 0.3573], ["C", 0.1667, 0.1667, 0.3573], ["C", 0.3333, 0.5, 0.3573], ["C", 0.5, 0.8333, 0.3573], ["C", 0.5, 0.3333, 0.3573], ["C", 0.6667, 0.6667, 0.3573], ["C", 0.8333, 0.0, 0.3573], ["C", 0.6667, 0.1667, 0.3573], ["C", 0.8333, 0.5, 0.3573], ["C", 0.0, 0.8333, 0.3573], ["C", 0.0, 0.3333, 0.3573], ["H", 0.1667, 0.6667, 0.3344], ["H", 0.3333, 0.0, 0.3344], ["H", 0.1667, 0.1667, 0.3344], ["H", 0.3333, 0.5, 0.3344], ["H", 0.5, 0.8333, 0.3344], ["H", 0.5, 0.3333, 0.3344], ["H", 0.6667, 0.6667, 0.3344], ["H", 0.8333, 0.0, 0.3344], ["H", 0.6667, 0.1667, 0.3344], ["H", 0.8333, 0.5, 0.3344], ["H", 0.0, 0.8333, 0.3344], ["H", 0.0, 0.3333, 0.3344], ["Si", 0.0027, 0.5007, 0.9996], ["Si", 0.1639, 0.8319, 0.9994], ["Si", 0.9993, 0.0013, 0.0055], ["Si", 0.1724, 0.3317, 0.0005], ["Si", 0.3325, 0.6673, 0.9976], ["Si", 0.3291, 0.1607, 0.9988], ["Si", 0.5038, 0.507, 0.999], ["Si", 0.6664, 0.8386, 0.0002], ["Si", 0.4978, 1.0, 0.9989], ["Si", 0.6683, 0.336, 0.9968], ["Si", 0.8323, 0.6741, 0.9992], ["Si", 0.84, 0.17, 0.9996], ["C", 0.1673, 0.6674, 0.0129], ["C", 0.3314, 0.9981, 0.0132], ["C", 0.1691, 0.1663, 0.0149], ["C", 0.3357, 0.503, 0.0129], ["C", 0.4974, 0.8338, 0.0129], ["C", 0.4993, 0.3333, 0.0112], ["C", 0.6678, 0.6714, 0.0136], ["C", 0.8328, 0.0023, 0.0147], ["C", 0.6685, 0.1691, 0.0118], ["C", 0.8335, 0.5033, 0.0116], ["C", 0.9996, 0.8329, 0.0143], ["C", 0.0048, 0.3356, 0.0135], ["Si", 0.1673, 0.6669, 0.0534], ["Si", 0.3332, 0.9996, 0.0535], ["Si", 0.1673, 0.1667, 0.0547], ["Si", 0.334, 0.5012, 0.0534], ["Si", 0.4989, 0.833, 0.0534], ["Si", 0.5, 0.3331, 0.0527], ["Si", 0.6667, 0.6672, 0.0538], ["Si", 0.8331, 0.0005, 0.0546], ["Si", 0.6668, 0.1674, 0.0529], ["Si", 0.8329, 0.5003, 0.053], ["Si", 0.9999, 0.8329, 0.0544], ["Si", 0.0009, 0.334, 0.0537], ["C", 0.1667, 0.5, 0.0672], ["C", 0.3333, 0.8333, 0.0672], ["C", 0.1667, 1.0, 0.0672], ["C", 0.3333, 0.3333, 0.0672], ["C", 0.5, 0.6667, 0.0672], ["C", 0.5, 0.1667, 0.0672], ["C", 0.6667, 0.5, 0.0672], ["C", 0.8333, 0.8333, 0.0672], ["C", 0.6667, 1.0, 0.0672], ["C", 0.8333, 0.3333, 0.0672], ["C", 0.0, 0.6667, 0.0672], ["C", 0.0, 0.1667, 0.0672], ["Si", 0.1667, 0.5, 0.1077], ["Si", 0.3333, 0.8333, 0.1077], ["Si", 0.1667, 1.0, 0.1077], ["Si", 0.3333, 0.3333, 0.1077], ["Si", 0.5, 0.6667, 0.1077], ["Si", 0.5, 0.1667, 0.1077], ["Si", 0.6667, 0.5, 0.1077], ["Si", 0.8333, 0.8333, 0.1077], ["Si", 0.6667, 1.0, 0.1077], ["Si", 0.8333, 0.3333, 0.1077], ["Si", 0.0, 0.6667, 0.1077], ["Si", 0.0, 0.1667, 0.1077], ["C", 0.1667, 0.6667, 0.1212], ["C", 0.3333, 0.0, 0.1212], ["C", 0.1667, 0.1667, 0.1212], ["C", 0.3333, 0.5, 0.1212], ["C", 0.5, 0.8333, 0.1212], ["C", 0.5, 0.3333, 0.1212], ["C", 0.6667, 0.6667, 0.1212], ["C", 0.8333, 0.0, 0.1212], ["C", 0.6667, 0.1667, 0.1212], ["C", 0.8333, 0.5, 0.1212], ["C", 0.0, 0.8333, 0.1212], ["C", 0.0, 0.3333, 0.1212], ["Si", 0.1667, 0.6667, 0.1616], ["Si", 0.3333, 0.0, 0.1616], ["Si", 0.1667, 0.1667, 0.1616], ["Si", 0.3333, 0.5, 0.1616], ["Si", 0.5, 0.8333, 0.1616], ["Si", 0.5, 0.3333, 0.1616], ["Si", 0.6667, 0.6667, 0.1616], ["Si", 0.8333, 0.0, 0.1616], ["Si", 0.6667, 0.1667, 0.1616], ["Si", 0.8333, 0.5, 0.1616], ["Si", 0.0, 0.8333, 0.1616], ["Si", 0.0, 0.3333, 0.1616], ["C", 1.0, 0.5, 0.1749], ["C", 0.1667, 0.8333, 0.1749], ["C", 0.0, 0.0, 0.1749], ["C", 0.1667, 0.3333, 0.1749], ["C", 0.3333, 0.6667, 0.1749], ["C", 0.3333, 0.1667, 0.1749], ["C", 0.5, 0.5, 0.1749], ["C", 0.6667, 0.8333, 0.1749], ["C", 0.5, 1.0, 0.1749], ["C", 0.6667, 0.3333, 0.1749], ["C", 0.8333, 0.6667, 0.1749], ["C", 0.8333, 0.1667, 0.1749], ["Si", 1.0, 0.5, 0.2154], ["Si", 0.1667, 0.8333, 0.2154], ["Si", 0.0, 0.0, 0.2154], ["Si", 0.1667, 0.3333, 0.2154], ["Si", 0.3333, 0.6667, 0.2154], ["Si", 0.3333, 0.1667, 0.2154], ["Si", 0.5, 0.5, 0.2154], ["Si", 0.6667, 0.8333, 0.2154], ["Si", 0.5, 1.0, 0.2154], ["Si", 0.6667, 0.3333, 0.2154], ["Si", 0.8333, 0.6667, 0.2154], ["Si", 0.8333, 0.1667, 0.2154], ["C", 0.1667, 0.6667, 0.2289], ["C", 0.3333, 0.0, 0.2289], ["C", 0.1667, 0.1667, 0.2289], ["C", 0.3333, 0.5, 0.2289], ["C", 0.5, 0.8333, 0.2289], ["C", 0.5, 0.3333, 0.2289], ["C", 0.6667, 0.6667, 0.2289], ["C", 0.8333, 0.0, 0.2289], ["C", 0.6667, 0.1667, 0.2289], ["C", 0.8333, 0.5, 0.2289], ["C", 0.0, 0.8333, 0.2289], ["C", 0.0, 0.3333, 0.2289], ["H", 0.1667, 0.6667, 0.2518], ["H", 0.3333, 0.0, 0.2518], ["H", 0.1667, 0.1667, 0.2518], ["H", 0.3333, 0.5, 0.2518], ["H", 0.5, 0.8333, 0.2518], ["H", 0.5, 0.3333, 0.2518], ["H", 0.6667, 0.6667, 0.2518], ["H", 0.8333, 0.0, 0.2518], ["H", 0.6667, 0.1667, 0.2518], ["H", 0.8333, 0.5, 0.2518], ["H", 0.0, 0.8333, 0.2518], ["H", 0.0, 0.3333, 0.2518], ["O", 0.4816, 0.3709, 0.66], ["O", 0.3235, 0.6649, 0.9624], ["O", 0.031, 0.2463, 0.6797], ["La", 0.9934, 0.8847, 0.659], ["O", 0.3125, 0.9162, 0.8603], ["O", 0.7972, 0.6727, 0.6207], ["O", 0.9983, 0.5577, 0.738], ["O", 0.1462, 0.8274, 0.9647], ["O", 0.6424, 0.3386, 0.6221], ["O", 0.3638, 0.8587, 0.7034], ["P", 0.7093, 0.7595, 0.8311], ["La", 0.8239, 0.2923, 0.657], ["O", 0.7224, 0.1698, 0.8613], ["O", 0.6658, 0.8158, 0.6191], ["La", 0.1083, 0.6915, 0.8573], ["O", 0.8673, 0.467, 0.8327], ["La", 0.8548, 0.2413, 0.8193], ["La", 0.346, 0.9012, 0.653], ["O", 0.1467, 0.8342, 0.6221], ["O", 0.6979, 0.7297, 0.7249], ["O", 0.6641, 0.6897, 0.6634], ["O", 0.5474, 0.7025, 0.8399], ["La", 0.6412, 0.3757, 0.8644], ["O", 0.1865, 0.3136, 0.9665], ["P", 0.6589, 0.6778, 0.6315], ["La", 0.1687, 0.4335, 0.735], ["O", 0.543, 0.8987, 0.9079], ["O", 0.0591, 0.7371, 0.8047], ["O", 0.1785, 0.616, 0.8974], ["La", 0.6201, 0.7299, 0.9271], ["O", 0.0062, 0.4981, 0.9646], ["O", 0.0896, 0.2909, 0.8442], ["La", 0.2031, 0.2513, 0.8041], ["O", 0.3937, 0.5087, 0.9087], ["O", 0.3082, 0.1413, 0.9641], ["P", 0.4208, 0.288, 0.7555], ["O", 0.5997, 0.9112, 0.7516], ["O", 0.8, 0.9086, 0.8448], ["La", 0.2299, 0.4805, 0.6565], ["O", 0.4426, 0.1937, 0.7329], ["La", 0.3074, 0.8333, 0.9291], ["O", 0.2677, 0.5054, 0.778], ["P", 0.9677, 0.566, 0.7062], ["O", 0.2867, 0.6664, 0.835], ["P", 0.1469, 0.8903, 0.7919], ["O", 0.1111, 0.8637, 0.9052], ["La", 0.8169, 0.5447, 0.7918], ["O", 0.171, 0.0041, 0.8147], ["O", 0.2736, 0.2773, 0.7491], ["P", 0.9254, 0.1262, 0.7002], ["O", 0.912, 0.3004, 0.9094], ["O", 0.7568, 0.3152, 0.7819], ["La", 0.8861, 0.5674, 0.9333], ["O", 0.6739, 0.3419, 0.961], ["O", 0.8267, 0.1688, 0.6205], ["La", 0.1402, 0.4289, 0.932], ["O", 0.7696, 0.0695, 0.6885], ["O", 0.8066, 0.4695, 0.6972], ["O", 0.0169, 0.7233, 0.6972], ["O", 0.9559, 0.0, 0.7032], ["La", 0.6885, 0.1375, 0.9335], ["La", 0.0506, 0.986, 0.9404], ["La", 0.5952, 0.5107, 0.7052], ["O", 0.3741, 0.5477, 0.702], ["O", 0.5919, 0.0009, 0.8091], ["O", 0.5123, 0.9989, 0.6192], ["O", 0.5501, 0.4437, 0.7542], ["O", 0.5371, 0.1702, 0.6625], ["La", 0.8439, 0.9463, 0.7598], ["O", 0.0541, 0.5083, 0.6889], ["La", 0.4404, 0.3343, 0.9329], ["La", 0.4274, 0.7306, 0.7946], ["O", 0.1871, 0.3373, 0.6204], ["O", 0.3698, 0.1746, 0.6222], ["La", 0.2578, 0.088, 0.8715], ["O", 0.9938, 0.4807, 0.6241], ["O", 0.5188, 0.5258, 0.9644], ["O", 0.5229, 0.5434, 0.619], ["O", 0.2161, 0.9949, 0.6764], ["La", 0.5304, 0.9346, 0.8584], ["La", 0.9247, 0.1241, 0.8823], ["O", 0.9391, 0.1909, 0.7303], ["O", 0.4891, 0.9998, 0.964], ["La", 0.3179, 0.493, 0.8638], ["P", 0.5015, 0.2625, 0.6432], ["O", 0.8493, 0.9371, 0.9133], ["O", 0.1549, 0.1837, 0.9054], ["O", 0.8378, 0.6981, 0.9641], ["O", 0.3329, 0.674, 0.6229], ["O", 0.4756, 0.1919, 0.8958], ["O", 0.9706, 0.1456, 0.7886], ["O", 0.6734, 0.8581, 0.9662], ["O", 0.7071, 0.768, 0.7975], ["La", 0.2209, 0.9393, 0.722], ["La", 0.5611, 0.0986, 0.7694], ["O", 0.0575, 0.9022, 0.7665], ["O", 0.2879, 0.9062, 0.7781], ["O", 0.7518, 0.6444, 0.8378], ["O", 0.3962, 0.3282, 0.848], ["O", 0.9939, 0.0011, 0.6205], ["La", 0.5619, 0.8207, 0.7063], ["O", 0.417, 0.2276, 0.7853], ["O", 0.857, 0.1704, 0.9654], ["O", 0.6907, 0.5067, 0.9046]]}, "structure_after_r2scan": {"lattice_angstrom": [[9.228, 5.328, 0.0], [-9.228, 5.328, 0.0], [0.0, 0.0, 46.748]], "sites_fractional": [["Si", 0.9998, 0.4951, 0.5893], ["Si", 0.162, 0.8306, 0.5875], ["Si", 0.9988, 0.0002, 0.5871], ["Si", 0.1673, 0.3307, 0.5865], ["Si", 0.332, 0.6676, 0.5882], ["Si", 0.3365, 0.1652, 0.5862], ["Si", 0.4993, 0.5049, 0.5832], ["Si", 0.6669, 0.8357, 0.5833], ["Si", 0.5035, 0.9998, 0.5853], ["Si", 0.6636, 0.3335, 0.5857], ["Si", 0.8311, 0.6672, 0.5839], ["Si", 0.8334, 0.167, 0.5866], ["C", 0.1644, 0.6647, 0.5744], ["C", 0.3323, 0.9978, 0.5733], ["C", 0.1689, 0.1645, 0.5735], ["C", 0.332, 0.5016, 0.5729], ["C", 0.4986, 0.831, 0.5723], ["C", 0.4988, 0.3355, 0.5729], ["C", 0.6669, 0.668, 0.5706], ["C", 0.8335, 0.0011, 0.5725], ["C", 0.6673, 0.17, 0.5725], ["C", 0.833, 0.4995, 0.5744], ["C", 0.998, 0.8327, 0.5729], ["C", 0.0012, 0.3325, 0.5732], ["Si", 0.1662, 0.6658, 0.5334], ["Si", 0.3325, 0.9991, 0.5327], ["Si", 0.167, 0.1658, 0.5328], ["Si", 0.3325, 0.5006, 0.5324], ["Si", 0.499, 0.8324, 0.5322], ["Si", 0.4993, 0.3332, 0.532], ["Si", 0.6668, 0.6671, 0.531], ["Si", 0.8337, 0.0006, 0.5323], ["Si", 0.6671, 0.1676, 0.5323], ["Si", 0.834, 0.4996, 0.5328], ["Si", 0.9999, 0.8333, 0.5324], ["Si", 0.0004, 0.3335, 0.5329], ["C", 0.1667, 0.5, 0.519], ["C", 0.3333, 0.8333, 0.519], ["C", 0.1667, 1.0, 0.519], ["C", 0.3333, 0.3333, 0.519], ["C", 0.5, 0.6667, 0.519], ["C", 0.5, 0.1667, 0.519], ["C", 0.6667, 0.5, 0.519], ["C", 0.8333, 0.8333, 0.519], ["C", 0.6667, 1.0, 0.519], ["C", 0.8333, 0.3333, 0.519], ["C", 0.0, 0.6667, 0.519], ["C", 0.0, 0.1667, 0.519], ["Si", 0.1667, 0.5, 0.4785], ["Si", 0.3333, 0.8333, 0.4785], ["Si", 0.1667, 1.0, 0.4785], ["Si", 0.3333, 0.3333, 0.4785], ["Si", 0.5, 0.6667, 0.4785], ["Si", 0.5, 0.1667, 0.4785], ["Si", 0.6667, 0.5, 0.4785], ["Si", 0.8333, 0.8333, 0.4785], ["Si", 0.6667, 1.0, 0.4785], ["Si", 0.8333, 0.3333, 0.4785], ["Si", 0.0, 0.6667, 0.4785], ["Si", 0.0, 0.1667, 0.4785], ["C", 0.1667, 0.6667, 0.465], ["C", 0.3333, 0.0, 0.465], ["C", 0.1667, 0.1667, 0.465], ["C", 0.3333, 0.5, 0.465], ["C", 0.5, 0.8333, 0.465], ["C", 0.5, 0.3333, 0.465], ["C", 0.6667, 0.6667, 0.465], ["C", 0.8333, 0.0, 0.465], ["C", 0.6667, 0.1667, 0.465], ["C", 0.8333, 0.5, 0.465], ["C", 0.0, 0.8333, 0.465], ["C", 0.0, 0.3333, 0.465], ["Si", 0.1667, 0.6667, 0.4246], ["Si", 0.3333, 0.0, 0.4246], ["Si", 0.1667, 0.1667, 0.4246], ["Si", 0.3333, 0.5, 0.4246], ["Si", 0.5, 0.8333, 0.4246], ["Si", 0.5, 0.3333, 0.4246], ["Si", 0.6667, 0.6667, 0.4246], ["Si", 0.8333, 0.0, 0.4246], ["Si", 0.6667, 0.1667, 0.4246], ["Si", 0.8333, 0.5, 0.4246], ["Si", 0.0, 0.8333, 0.4246], ["Si", 0.0, 0.3333, 0.4246], ["C", 1.0, 0.5, 0.4113], ["C", 0.1667, 0.8333, 0.4113], ["C", 0.0, 0.0, 0.4113], ["C", 0.1667, 0.3333, 0.4113], ["C", 0.3333, 0.6667, 0.4113], ["C", 0.3333, 0.1667, 0.4113], ["C", 0.5, 0.5, 0.4113], ["C", 0.6667, 0.8333, 0.4113], ["C", 0.5, 1.0, 0.4113], ["C", 0.6667, 0.3333, 0.4113], ["C", 0.8333, 0.6667, 0.4113], ["C", 0.8333, 0.1667, 0.4113], ["Si", 1.0, 0.5, 0.3708], ["Si", 0.1667, 0.8333, 0.3708], ["Si", 0.0, 0.0, 0.3708], ["Si", 0.1667, 0.3333, 0.3708], ["Si", 0.3333, 0.6667, 0.3708], ["Si", 0.3333, 0.1667, 0.3708], ["Si", 0.5, 0.5, 0.3708], ["Si", 0.6667, 0.8333, 0.3708], ["Si", 0.5, 1.0, 0.3708], ["Si", 0.6667, 0.3333, 0.3708], ["Si", 0.8333, 0.6667, 0.3708], ["Si", 0.8333, 0.1667, 0.3708], ["C", 0.1667, 0.6667, 0.3573], ["C", 0.3333, 0.0, 0.3573], ["C", 0.1667, 0.1667, 0.3573], ["C", 0.3333, 0.5, 0.3573], ["C", 0.5, 0.8333, 0.3573], ["C", 0.5, 0.3333, 0.3573], ["C", 0.6667, 0.6667, 0.3573], ["C", 0.8333, 0.0, 0.3573], ["C", 0.6667, 0.1667, 0.3573], ["C", 0.8333, 0.5, 0.3573], ["C", 0.0, 0.8333, 0.3573], ["C", 0.0, 0.3333, 0.3573], ["H", 0.1667, 0.6667, 0.3344], ["H", 0.3333, 0.0, 0.3344], ["H", 0.1667, 0.1667, 0.3344], ["H", 0.3333, 0.5, 0.3344], ["H", 0.5, 0.8333, 0.3344], ["H", 0.5, 0.3333, 0.3344], ["H", 0.6667, 0.6667, 0.3344], ["H", 0.8333, 0.0, 0.3344], ["H", 0.6667, 0.1667, 0.3344], ["H", 0.8333, 0.5, 0.3344], ["H", 0.0, 0.8333, 0.3344], ["H", 0.0, 0.3333, 0.3344], ["Si", 0.0017, 0.4988, 0.9986], ["Si", 0.1677, 0.8317, 0.9995], ["Si", 0.9982, 0.9993, 0.0104], ["Si", 0.1669, 0.3291, 0.0004], ["Si", 0.3323, 0.665, 0.9976], ["Si", 0.3352, 0.1632, 0.9997], ["Si", 0.5021, 0.5025, 0.9992], ["Si", 0.665, 0.8346, 0.0007], ["Si", 0.5003, 0.9987, 0.9988], ["Si", 0.6677, 0.3318, 0.9974], ["Si", 0.8303, 0.6701, 0.9989], ["Si", 0.8381, 0.1688, 0.0004], ["C", 0.1668, 0.6656, 0.0127], ["C", 0.3337, 0.9979, 0.0132], ["C", 0.1687, 0.1644, 0.0146], ["C", 0.3335, 0.4992, 0.0125], ["C", 0.4973, 0.8316, 0.0131], ["C", 0.501, 0.333, 0.0122], ["C", 0.6666, 0.6681, 0.0137], ["C", 0.8322, 0.0002, 0.015], ["C", 0.668, 0.1665, 0.0126], ["C", 0.8337, 0.5016, 0.0114], ["C", 0.0001, 0.8321, 0.0137], ["C", 0.0028, 0.3346, 0.0137], ["Si", 0.1674, 0.6664, 0.0531], ["Si", 0.3341, 0.9994, 0.0534], ["Si", 0.168, 0.1671, 0.0551], ["Si", 0.3334, 0.5008, 0.0531], ["Si", 0.4984, 0.8322, 0.0533], ["Si", 0.5008, 0.3331, 0.053], ["Si", 0.6659, 0.666, 0.0536], ["Si", 0.832, 1.0, 0.0553], ["Si", 0.6666, 0.1671, 0.0531], ["Si", 0.8326, 0.4997, 0.0527], ["Si", 1.0, 0.8319, 0.0548], ["Si", 0.0006, 0.3347, 0.0536], ["C", 0.1667, 0.5, 0.0672], ["C", 0.3333, 0.8333, 0.0672], ["C", 0.1667, 1.0, 0.0672], ["C", 0.3333, 0.3333, 0.0672], ["C", 0.5, 0.6667, 0.0672], ["C", 0.5, 0.1667, 0.0672], ["C", 0.6667, 0.5, 0.0672], ["C", 0.8333, 0.8333, 0.0672], ["C", 0.6667, 1.0, 0.0672], ["C", 0.8333, 0.3333, 0.0672], ["C", 0.0, 0.6667, 0.0672], ["C", 0.0, 0.1667, 0.0672], ["Si", 0.1667, 0.5, 0.1077], ["Si", 0.3333, 0.8333, 0.1077], ["Si", 0.1667, 1.0, 0.1077], ["Si", 0.3333, 0.3333, 0.1077], ["Si", 0.5, 0.6667, 0.1077], ["Si", 0.5, 0.1667, 0.1077], ["Si", 0.6667, 0.5, 0.1077], ["Si", 0.8333, 0.8333, 0.1077], ["Si", 0.6667, 1.0, 0.1077], ["Si", 0.8333, 0.3333, 0.1077], ["Si", 0.0, 0.6667, 0.1077], ["Si", 0.0, 0.1667, 0.1077], ["C", 0.1667, 0.6667, 0.1212], ["C", 0.3333, 0.0, 0.1212], ["C", 0.1667, 0.1667, 0.1212], ["C", 0.3333, 0.5, 0.1212], ["C", 0.5, 0.8333, 0.1212], ["C", 0.5, 0.3333, 0.1212], ["C", 0.6667, 0.6667, 0.1212], ["C", 0.8333, 0.0, 0.1212], ["C", 0.6667, 0.1667, 0.1212], ["C", 0.8333, 0.5, 0.1212], ["C", 0.0, 0.8333, 0.1212], ["C", 0.0, 0.3333, 0.1212], ["Si", 0.1667, 0.6667, 0.1616], ["Si", 0.3333, 0.0, 0.1616], ["Si", 0.1667, 0.1667, 0.1616], ["Si", 0.3333, 0.5, 0.1616], ["Si", 0.5, 0.8333, 0.1616], ["Si", 0.5, 0.3333, 0.1616], ["Si", 0.6667, 0.6667, 0.1616], ["Si", 0.8333, 0.0, 0.1616], ["Si", 0.6667, 0.1667, 0.1616], ["Si", 0.8333, 0.5, 0.1616], ["Si", 0.0, 0.8333, 0.1616], ["Si", 0.0, 0.3333, 0.1616], ["C", 1.0, 0.5, 0.1749], ["C", 0.1667, 0.8333, 0.1749], ["C", 0.0, 0.0, 0.1749], ["C", 0.1667, 0.3333, 0.1749], ["C", 0.3333, 0.6667, 0.1749], ["C", 0.3333, 0.1667, 0.1749], ["C", 0.5, 0.5, 0.1749], ["C", 0.6667, 0.8333, 0.1749], ["C", 0.5, 1.0, 0.1749], ["C", 0.6667, 0.3333, 0.1749], ["C", 0.8333, 0.6667, 0.1749], ["C", 0.8333, 0.1667, 0.1749], ["Si", 1.0, 0.5, 0.2154], ["Si", 0.1667, 0.8333, 0.2154], ["Si", 0.0, 0.0, 0.2154], ["Si", 0.1667, 0.3333, 0.2154], ["Si", 0.3333, 0.6667, 0.2154], ["Si", 0.3333, 0.1667, 0.2154], ["Si", 0.5, 0.5, 0.2154], ["Si", 0.6667, 0.8333, 0.2154], ["Si", 0.5, 1.0, 0.2154], ["Si", 0.6667, 0.3333, 0.2154], ["Si", 0.8333, 0.6667, 0.2154], ["Si", 0.8333, 0.1667, 0.2154], ["C", 0.1667, 0.6667, 0.2289], ["C", 0.3333, 0.0, 0.2289], ["C", 0.1667, 0.1667, 0.2289], ["C", 0.3333, 0.5, 0.2289], ["C", 0.5, 0.8333, 0.2289], ["C", 0.5, 0.3333, 0.2289], ["C", 0.6667, 0.6667, 0.2289], ["C", 0.8333, 0.0, 0.2289], ["C", 0.6667, 0.1667, 0.2289], ["C", 0.8333, 0.5, 0.2289], ["C", 0.0, 0.8333, 0.2289], ["C", 0.0, 0.3333, 0.2289], ["H", 0.1667, 0.6667, 0.2518], ["H", 0.3333, 0.0, 0.2518], ["H", 0.1667, 0.1667, 0.2518], ["H", 0.3333, 0.5, 0.2518], ["H", 0.5, 0.8333, 0.2518], ["H", 0.5, 0.3333, 0.2518], ["H", 0.6667, 0.6667, 0.2518], ["H", 0.8333, 0.0, 0.2518], ["H", 0.6667, 0.1667, 0.2518], ["H", 0.8333, 0.5, 0.2518], ["H", 0.0, 0.8333, 0.2518], ["H", 0.0, 0.3333, 0.2518], ["O", 0.4802, 0.3651, 0.6602], ["O", 0.3253, 0.6617, 0.9625], ["O", 0.0505, 0.2464, 0.6815], ["La", 0.0012, 0.8723, 0.6585], ["O", 0.3295, 0.8738, 0.8681], ["O", 0.799, 0.6689, 0.6207], ["O", 0.0026, 0.5347, 0.7391], ["O", 0.1526, 0.8299, 0.9647], ["O", 0.6451, 0.3387, 0.6223], ["O", 0.3884, 0.8642, 0.7024], ["P", 0.7441, 0.7275, 0.83], ["La", 0.8351, 0.293, 0.6567], ["O", 0.7373, 0.1347, 0.8604], ["O", 0.667, 0.8125, 0.6195], ["La", 0.1318, 0.6525, 0.8531], ["O", 0.9093, 0.4403, 0.8312], ["La", 0.8726, 0.2058, 0.819], ["La", 0.3534, 0.8947, 0.6524], ["O", 0.1505, 0.8304, 0.6223], ["O", 0.7149, 0.7149, 0.7231], ["O", 0.6687, 0.6841, 0.6634], ["O", 0.5819, 0.6677, 0.8389], ["La", 0.6793, 0.3483, 0.8657], ["O", 0.1665, 0.2993, 0.9666], ["P", 0.6618, 0.6749, 0.6314], ["La", 0.1824, 0.418, 0.7347], ["O", 0.563, 0.8863, 0.9091], ["O", 0.0797, 0.714, 0.802], ["O", 0.1297, 0.6095, 0.9029], ["La", 0.6391, 0.7245, 0.9292], ["O", 0.0059, 0.4946, 0.9636], ["O", 0.1214, 0.2554, 0.8414], ["La", 0.2063, 0.2039, 0.8002], ["O", 0.4117, 0.5131, 0.9067], ["O", 0.3227, 0.1543, 0.9649], ["P", 0.4514, 0.2731, 0.7549], ["O", 0.6109, 0.8755, 0.7518], ["O", 0.8334, 0.875, 0.8442], ["La", 0.2511, 0.4726, 0.6569], ["O", 0.4856, 0.1868, 0.7324], ["La", 0.3275, 0.8389, 0.9281], ["O", 0.279, 0.4727, 0.7777], ["P", 0.9858, 0.562, 0.7073], ["O", 0.3233, 0.6391, 0.8366], ["P", 0.1717, 0.8703, 0.7911], ["O", 0.1465, 0.8972, 0.9095], ["La", 0.8415, 0.5116, 0.7901], ["O", 0.2048, 0.9746, 0.8164], ["O", 0.3045, 0.259, 0.7459], ["P", 0.941, 0.1209, 0.7005], ["O", 0.9375, 0.2658, 0.9081], ["O", 0.7648, 0.2757, 0.7837], ["La", 0.9354, 0.6098, 0.9308], ["O", 0.6659, 0.3265, 0.9622], ["O", 0.8275, 0.1636, 0.6208], ["La", 0.1584, 0.4298, 0.9304], ["O", 0.786, 0.0693, 0.6893], ["O", 0.8262, 0.4704, 0.6966], ["O", 0.0369, 0.7227, 0.7015], ["O", 0.9671, 0.9908, 0.702], ["La", 0.7015, 0.1337, 0.9319], ["La", 0.0813, 0.0083, 0.9426], ["La", 0.6061, 0.495, 0.7051], ["O", 0.3916, 0.5433, 0.7026], ["O", 0.5929, 0.9496, 0.809], ["O", 0.5167, 0.9979, 0.6191], ["O", 0.5769, 0.431, 0.7555], ["O", 0.5437, 0.1705, 0.6625], ["La", 0.8587, 0.9116, 0.7568], ["O", 0.0774, 0.5121, 0.6896], ["La", 0.477, 0.3327, 0.9321], ["La", 0.4661, 0.6947, 0.7937], ["O", 0.1829, 0.3305, 0.6206], ["O", 0.3725, 0.1714, 0.6224], ["La", 0.2874, 0.0649, 0.8729], ["O", 0.9876, 0.4774, 0.6239], ["O", 0.5158, 0.5149, 0.9645], ["O", 0.5237, 0.5409, 0.6195], ["O", 0.2245, 0.9881, 0.676], ["La", 0.5464, 0.8915, 0.8591], ["La", 0.9502, 0.0974, 0.8815], ["O", 0.9569, 0.1766, 0.7315], ["O", 0.4957, 0.9984, 0.9639], ["La", 0.3538, 0.4482, 0.8616], ["P", 0.505, 0.2596, 0.643], ["O", 0.874, 0.9211, 0.9144], ["O", 0.1922, 0.1889, 0.9034], ["O", 0.8389, 0.6974, 0.9642], ["O", 0.3339, 0.6689, 0.6235], ["O", 0.5059, 0.167, 0.8996], ["O", 0.9759, 0.1048, 0.7878], ["O", 0.6762, 0.8562, 0.9668], ["O", 0.7407, 0.7368, 0.7964], ["La", 0.2471, 0.9499, 0.7214], ["La", 0.5712, 0.0616, 0.7698], ["O", 0.088, 0.904, 0.7676], ["O", 0.307, 0.8846, 0.7756], ["O", 0.7879, 0.6131, 0.8365], ["O", 0.4487, 0.3035, 0.8504], ["O", 0.9934, 0.9943, 0.6213], ["La", 0.574, 0.8095, 0.7048], ["O", 0.4351, 0.204, 0.7843], ["O", 0.8524, 0.1632, 0.9665], ["O", 0.7189, 0.4869, 0.9047]]}, "definitions": "The barrier for holes is the channel's valence edge less the insulator's, and that for electrons is the insulator's conduction edge less the channel's. By our own rule, the glass's valence edge passes over one filled level for every 20 anions, which in oxides usually puts it 0.2 to 0.7 eV under the highest, and with nitrogen can put it further. Its conduction edge passes over up to as many empty levels that are spread over fewer than ten atoms.", "run_times": ["r²SCAN and HSE06 on the channel's crystal (8 atoms): 8 s on 16 vCPUs (Intel Xeon).", "melt, quench and vibrations of the glass with PET-MAD, 6 runs (97 atoms): 1,382 to 1,600 s each on 4 vCPUs (Intel Xeon).", "r²SCAN relaxation of the glass in the DFT code, 6 runs (97 atoms): 330 to 1,304 s each on 16 vCPUs (Intel Xeon).", "levels of the glass in the DFT code, once with HSE06 and twice with dielectric-dependent PBE0, 6 runs (97 atoms): 269 to 542 s each on 16 vCPUs (AMD EPYC, Intel Xeon).", "melt and quench of the insulator on the channel with PET-MAD, 10 runs (272 atoms): 745 to 1,387 s each on 16 vCPUs (AMD EPYC, Intel Xeon).", "r²SCAN relaxation of the stack in the DFT code, 10 runs (368 atoms): 270 to 1,021 s each on 16 vCPUs (AMD EPYC, Intel Xeon)."]}